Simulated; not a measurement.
{"formula": "Hf2Pd3Au3", "space_group": "R32", "property": "Bader charges", "method": {"name": "r²SCAN, with Bader's analysis of the density", "program": "our DFT code", "known_error": "In our tests on over 100 crystals, our DFT code's and VASP's mean charges of an element differed by 0.01 e in the median, and by about 0.3 e at most, in perchlorates, where our DFT code's match a calculation with all the electrons."}, "notes": ["A Bader charge is not an oxidation state: in a salt it's usually smaller, and in an alloy it also counts how the atoms share the space.", "Our own script averages the atoms' charges, and gives any maximum of the density on a bond between two like atoms of a non-metal or metalloid to those atoms.", "Electrons between the atoms, as in an electride, count as an atom's unless the density has a maximum there.", "The values leave out spin–orbit coupling."], "values": {"mean_charges_e": {"Hf": 1.88, "Pd": -0.53, "Au": -0.72}, "mean_basin_volumes_Å3": {"Hf": 12.8, "Pd": 17.5, "Au": 19.8}}, "structure": {"cell": {"a": 7.319, "c": 8.9}, "sites": [["Hf", "6c", 0, 0, 0.2467], ["Pd", "9d", 0.2504, 0, 0], ["Au", "9e", 0.7473, 0, 0.5]], "relaxed_in": "r²SCAN", "starting_structure": "a calculated one from the Alexandria database"}, "ground_state": {"method": "r²SCAN", "program": "our DFT code", "energy_above_hull_meV_per_atom": 50, "magnetic_order": "none"}, "run_times": {"this_property": ["Our DFT code, r²SCAN single point with Bader charges (8 atoms, 686 k-points): 76 s on 4 vCPUs (Intel Xeon)."]}}